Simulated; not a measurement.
{"formula": "NaLa2AgSe4", "space_group": "P2/m", "property": "relaxed structure and formation energy", "method": {"name": "r²SCAN+rVV10", "program": "dft"}, "notes": ["A learned potential took the relaxation's first steps, and DFT finished it. No distortion of lower symmetry was looked for, except any that an order of spins or orbitals brings, so the crystal may be unstable against one.", "The hull is built from a list of measured and predicted phases of these elements, in the same method. Most of those were relaxed by a learned potential and then loosely by DFT, which in a few left the potential's cell as it was.", "In our tests the cohesive energies of 22 transition metals missed by 0.4 eV per atom on average, and a compound carries its elements' errors in proportion.", "A label such as La1 counts that element's sites, in the structure's order.", "The formation energy is relative to bcc Na, fcc Ag, double hcp La and trigonal Se.", "Our list of phases has no other structure of this formula, so none was compared.", "r²SCAN+rVV10 puts Cu's and Ag's filled d levels too high, so such a compound's gap is typically 0.6 to 1.1 eV too narrow, and can close."], "values": {"formation_energy_eV_per_atom": -1.718, "energy_above_hull_meV_per_atom": 56, "cohesive_energy_eV_per_atom": 4.66, "band_gap_eV": 2.01, "gap_is_direct": false, "least_direct_gap_eV": 2.35, "density_g_per_cm3": 5.63, "volume_Å3_per_atom": 26.72, "magnetic_order": "none", "dimensions_of_bonding": 3, "is_polar": false, "nearest_neighbours_Å": {"Ag–Se": 2.96, "La–Se": 2.99, "Na–Se": 2.99}, "neighbours": {"Na": "6 Se (4 at 2.99 and 2 at 3.01 Å) [NaSe₆ octahedron, angles 86 to 94°]", "Ag": "6 Se (4 at 2.96 and 2 at 3.01 Å) [AgSe₆ octahedron, angles 85 to 95°]", "La1": "6 Se (2 at 3.00 and 4 at 3.02 Å) [LaSe₆ octahedron, angles 87 to 93°]", "La2": "6 Se (4 at 2.99 and 2 at 3.01 Å) [LaSe₆ octahedron, angles 87 to 93°]", "Se1": "2 Ag at 2.96 Å, 1 Na at 3.01 Å and 3 La (1 at 3.01 and 2 at 3.02 Å)", "Se2": "2 Na at 2.99 Å, 3 La (2 at 2.99 and 1 at 3.00 Å) and 1 Ag at 3.01 Å"}, "lowest_mixture_of_other_formulas": [{"formula": "NaLa5Se8", "space_group": "I-4", "share_of_atoms": 0.438, "formation_energy_eV_per_atom": -2.276, "structure_is_from": "OQMD"}, {"formula": "NaLaSe2", "space_group": "R-3m", "share_of_atoms": 0.375, "formation_energy_eV_per_atom": -2.013, "structure_is_from": "the Materials Project"}, {"formula": "Ag2Se", "space_group": "P2_12_12_1", "share_of_atoms": 0.188, "formation_energy_eV_per_atom": -0.125, "structure_is_from": "the Materials Project"}], "energy_above_that_mixture_meV_per_atom": 56}, "structure": {"cell": {"a": 6.992, "b": 4.355, "c": 7.549, "beta": 111.56}, "sites": [["Na", "1a", 0, 0, 0], ["Ag", "1f", 0, 0.5, 0.5], ["La", "1e", 0.5, 0.5, 0], ["La", "1g", 0.5, 0, 0.5], ["Se", "2m", 0.245, 0, 0.7455], ["Se", "2n", 0.2503, 0.5, 0.2492]], "relaxed_in": "r²SCAN+rVV10", "before_relaxation": {"source": "a calculated one from the Alexandria database", "space_group": "P2/m", "cell": {"a": 7.11, "b": 4.383, "c": 7.612, "beta": 111.83}, "sites": [["Na", "1a", 0, 0, 0], ["Ag", "1f", 0, 0.5, 0.5], ["La", "1e", 0.5, 0.5, 0], ["La", "1g", 0.5, 0, 0.5], ["Se", "2m", 0.2484, 0, 0.745], ["Se", "2n", 0.2558, 0.5, 0.2489]]}}, "notes_on_the_results": {"notes": ["Through its 6 Se, Na shares edges with 2 Na, 4 Ag and 6 La, and corners with 6 La. Through its 6 Se, Ag shares edges with 4 Na, 2 Ag and 6 La, and corners with 6 La. Through its 6 Se, La1 shares edges with 4 Na, 2 Ag and 6 La, and corners with 6 Ag. Through its 6 Se, La2 shares edges with 2 Na, 4 Ag and 6 La, and corners with 6 Na.", "No moments survive from a start with parallel spins.", "The band gap is indirect, from the zone-boundary point k = (0, 0, 0.5) to Γ. The least direct gap lies at a point near k = (0.09, 0.04, −0.28). Here k is in the reciprocal axes of the conventional cell."], "on_the_method": {"known_error": "On compounds with a large volume per atom in our tests, it missed measured formation enthalpies by 0.06 eV per atom and volumes by 1.7% on average. Its competing phases and elements may have used any of our builds. Put on one zero, their energies agreed within 0.13 meV per atom in nine of ten, but about one magnetic run in fifty ended in another state."}}, "run_times": {"relaxation_and_ground_state": ["The learned potential PET-MAD, first guess at the structure, which DFT may not use (8 atoms): 9 s on 4 vCPUs (Intel Xeon).", "r²SCAN+rVV10 single point, 2 runs (8 atoms): 28 s (48 k-points, spin-polarised) and 29 s (180 k-points) on 4 vCPUs (Intel Xeon).", "r²SCAN+rVV10 relaxation (8 atoms, 48 k-points, 5 steps): 29 s on 4 vCPUs (Intel Xeon).", "r²SCAN+rVV10 single point with band energies (8 atoms, 48 k-points, bands at 109 k-points): 9 s on 16 vCPUs (Intel Xeon).", "r²SCAN+rVV10 single point with band energies, 4 runs (8 atoms, 48 k-points): from 14 s (bands at 10 k-points) to 32 s (bands at 75 k-points) on 4 vCPUs (Intel Xeon), summing to 80 s.", "Together these used 14 vCPU-minutes."]}}